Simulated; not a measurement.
{"formula": "Y5Si3", "space_group": "P6_3/mcm", "property": "phonon spectrum", "method": {"name": "harmonic phonons by finite displacements in r²SCAN", "program": "The DFT code for the forces and phonopy 4.13 for the interpolation, with our own scripts for the force constants and sums", "known_error": "In our tests on crystals that r²SCAN makes metals without moments, the entropy at 298 K was typically 2% from the measured one and at worst 13% too low (13 crystals), the highest optical frequency at Γ, without any longitudinal shift, typically 4% and at worst 14% (14), and the zone's boundary wasn't tested."}, "notes": ["The force constants are from frozen waves at 4 distinct wavevectors, on a superlattice that is at least 12 Å across.", "The electrons are smeared by 0.15 eV, which weakens any anomaly that comes from the Fermi surface.", "The sums over the modes are given whether or not the crystal survives to each temperature, and leave out anharmonicity, thermal expansion and the electrons' part.", "The k-points can move a metal's low modes far: in our tests a denser mesh raised one by half in one metal, and made a large imaginary one real in another.", "An instability that the Fermi surface causes between the calculated wavevectors could be missed, as could a weak one to a uniform strain.", "The Debye temperature is that of a Debye spectrum with the same mean frequency, and can lie far from the usual one, which rests on the sound waves.", "The dispersion's lines are in the reciprocal axes of the conventional cell, and run from Γ up to the wave that doubles the primitive cell. A point with * is interpolated, which is least sure for the lowest branches, and can make a real mode imaginary."], "caution": "The crystal's structure or ground state is in some doubt; see the notes after the results.", "structure": {"cell": {"a": 8.455, "c": 6.401}, "sites": [["Y", "4d", "1/3", "2/3", 0], ["Y", "6g", 0.2435, 0, 0.25], ["Si", "6g", 0.6062, 0, 0.25]], "relaxed_in": "r²SCAN", "starting_structure": "a calculated one from the Materials Project"}, "values": {"has_imaginary_modes": false, "highest_frequency_cm-1": 289, "optical_frequencies_at_gamma_cm-1": [27, 27, 97, 97, 101, 103, 103, 105, 105, 117, 117, 124, 134, 135, 135, 135, 135, 141, 147, 149, 156, 164, 164, 175, 175, 179, 179, 200, 202, 202, 203, 203, 203, 259, 265, 265, 266, 266, 268, 273, 274, 274, 280, 280, 289], "frequencies_at_zone_boundary_cm-1": {"M": [38, 71, 72, 72, 76, 81, 92, 94, 101, 106, 107, 110, 116, 116, 123, 129, 129, 131, 134, 135, 137, 144, 145, 146, 151, 154, 166, 169, 180, 187, 194, 201, 202, 203, 206, 206, 260, 263, 264, 266, 269, 270, 273, 277, 277, 279, 281, 284], "L": [70, 70, 74, 74, 84, 84, 104, 104, 105, 105, 112, 112, 120, 120, 121, 121, 128, 128, 139, 139, 146, 146, 151, 151, 156, 156, 159, 159, 171, 171, 196, 196, 202, 202, 204, 204, 261, 261, 266, 266, 268, 268, 274, 274, 279, 279, 282, 282], "A": [78, 78, 78, 78, 84, 84, 84, 84, 101, 101, 101, 101, 101, 101, 129, 129, 129, 129, 144, 144, 146, 146, 158, 158, 168, 168, 172, 172, 172, 172, 195, 195, 195, 195, 205, 205, 264, 264, 264, 264, 265, 265, 278, 278, 278, 278, 282, 282]}, "dispersion_cm-1": {"(ζ, 0, 0)": {"ζ = 0": [0, 0, 0, 27, 27, 97, 97, 101, 103, 103, 105, 105, 117, 117, 124, 134, 135, 135, 135, 135, 141, 147, 149, 156, 164, 164, 175, 175, 179, 179, 200, 202, 202, 203, 203, 203, 259, 265, 265, 266, 266, 268, 273, 274, 274, 280, 280, 289], "ζ = 1/4*": [31, 41, 43, 49, 69, 90, 95, 95, 99, 101, 109, 115, 116, 117, 118, 124, 131, 133, 134, 142, 144, 144, 146, 154, 157, 160, 169, 172, 180, 182, 198, 201, 202, 203, 203, 205, 258, 264, 265, 267, 269, 271, 272, 275, 277, 278, 279, 288], "ζ = 1/2": [38, 71, 72, 72, 76, 81, 92, 94, 101, 106, 107, 110, 116, 116, 123, 129, 129, 131, 134, 135, 137, 144, 145, 146, 151, 154, 166, 169, 180, 187, 194, 201, 202, 203, 206, 206, 260, 263, 264, 266, 269, 270, 273, 277, 277, 279, 281, 284]}, "(ζ, ζ, 0)": {"ζ = 0": [0, 0, 0, 27, 27, 97, 97, 101, 103, 103, 105, 105, 117, 117, 124, 134, 135, 135, 135, 135, 141, 147, 149, 156, 164, 164, 175, 175, 179, 179, 200, 202, 202, 203, 203, 203, 259, 265, 265, 266, 266, 268, 273, 274, 274, 280, 280, 289], "ζ = 1/3*": [45, 78, 78, 78, 83, 83, 83, 83, 93, 106, 106, 113, 113, 114, 120, 133, 133, 134, 138, 138, 143, 143, 146, 146, 150, 152, 152, 167, 181, 190, 190, 202, 202, 203, 206, 206, 264, 264, 265, 266, 266, 270, 271, 276, 278, 278, 283, 283], "ζ = 1/2": [38, 71, 72, 72, 76, 81, 92, 94, 101, 106, 107, 110, 116, 116, 123, 129, 129, 131, 134, 135, 137, 144, 145, 146, 151, 154, 166, 169, 180, 187, 194, 201, 202, 203, 206, 206, 260, 263, 264, 266, 269, 270, 273, 277, 277, 279, 281, 284]}, "(0, 0, ζ)": {"ζ = 0": [0, 0, 0, 27, 27, 97, 97, 101, 103, 103, 105, 105, 117, 117, 124, 134, 135, 135, 135, 135, 141, 147, 149, 156, 164, 164, 175, 175, 179, 179, 200, 202, 202, 203, 203, 203, 259, 265, 265, 266, 266, 268, 273, 274, 274, 280, 280, 289], "ζ = 1/4*": [43, 43, 53, 53, 60, 93, 93, 101, 101, 101, 101, 111, 111, 115, 125, 131, 131, 133, 133, 135, 142, 149, 150, 155, 167, 167, 173, 173, 186, 186, 186, 191, 201, 201, 203, 206, 261, 264, 264, 265, 265, 268, 276, 276, 276, 279, 279, 288], "ζ = 1/2": [78, 78, 78, 78, 84, 84, 84, 84, 101, 101, 101, 101, 101, 101, 129, 129, 129, 129, 144, 144, 146, 146, 158, 158, 168, 168, 172, 172, 172, 172, 195, 195, 195, 195, 205, 205, 264, 264, 264, 264, 265, 265, 278, 278, 278, 278, 282, 282]}}, "density_of_states": {"bin_width_cm-1": 20, "percent_of_modes": [0, 1, 2, 6, 8, 13, 11, 12, 7, 8, 7, 0, 1, 20, 4]}, "mean_frequency_cm-1": 169, "mean_frequency_by_element_cm-1": {"Y": 130, "Si": 233}, "debye_temperature_of_the_mean_frequency_K": 324, "widest_gap_cm-1": 50, "branch_groups": [{"branches": 36, "range_cm-1": [0, 208], "kinetic_energy_percent": {"Y": 80, "Si": 20}}, {"branches": 12, "range_cm-1": [258, 289], "kinetic_energy_percent": {"Si": 91}}], "zero_point_energy_meV_per_atom": 31.4, "vibrational_free_energy_meV_per_atom": {"50 K": 31, "100 K": 27, "200 K": 9, "298 K": -21, "600 K": -154, "1000 K": -390}, "vibrational_entropy_J_per_K_mol_atoms": {"50 K": 3.2, "100 K": 11.0, "200 K": 24.2, "298 K": 33.3, "600 K": 50.1, "1000 K": 62.8}, "isochoric_heat_capacity_J_per_K_mol_atoms": {"50 K": 7.0, "100 K": 15.7, "200 K": 21.8, "298 K": 23.4, "600 K": 24.5, "1000 K": 24.8}, "isochoric_specific_heat_at_298_K_J_per_g_K": 0.354, "mean_on_site_force_constant_N_per_m": {"Y": 100, "Si": 95}, "rms_displacement_along_one_axis_at_298_K_Å": {"Y": 0.088, "Si": 0.09}, "rms_displacement_along_one_axis_at_0_K_Å": {"Y": 0.041, "Si": 0.054}, "rms_displacement_by_axis_at_298_K_Å": {"Y": {"c": 0.092, "perpendicular to c": 0.086}, "Si": {"c": 0.113, "perpendicular to c": 0.076}}}, "measured": ["Measured: Debye temperature 348 K (calorimetric, low-temperature specific heat).", "Measured: heat capacity 187.1 J/(mol K), or 23.39 J/(K·mol of atoms) (293.8 K).", "Measured: heat capacity 187.1 J/(mol K) (293.8 K)."], "ground_state": {"method": "r²SCAN", "program": "dft", "energy_above_hull_meV_per_atom": 0, "magnetic_order": "none"}, "notes_on_the_results": {"notes": ["The zone's boundary is listed only where a wave doubles the cell. The softest mode there has 85% of its kinetic energy on Y and 15% on Si. Y moves furthest.", "The remaining notes are on the crystal's structure and ground state.", "Learned potentials relaxed some other structures of this formula and put them higher, and DFT didn't calculate them, so one may still be lower."]}, "run_times": {"this_property": ["r²SCAN single point (16 atoms, 6×6×6 k-mesh): 15 s on 4 vCPUs (AMD EPYC).", "r²SCAN single point, 24 runs: from 18 s (16 atoms, 6×6×6 k-mesh) to 1.8 min (32 atoms, 108 k-points) on 16 vCPUs, summing to 20 min.", "phonopy, phonon spectrum and thermal properties from given force constants (16 atoms): 2 s on 4 vCPUs (Intel Xeon).", "phonopy, phonon density of states from given force constants (16 atoms): 1 s on 4 vCPUs (Intel Xeon).", "phonopy, phonon dispersion from given force constants (16 atoms): 1 s on 4 vCPUs (Intel Xeon).", "Together these used 5.4 vCPU-hours."]}}